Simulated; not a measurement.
{"formula": "VCr2Ni9", "space_group": "P4/mmm", "property": "electric field gradients and quadrupole couplings", "method": {"name": "r²SCAN", "program": "our DFT code", "known_error": "In our tests on 74 crystals, none a known magnet or with a U, 83 quadrupole couplings lay typically 10% from the measured ones, but small ones can be far off, and in four salts with nearly degenerate d orbitals Fe's Mössbauer splittings were mostly 1.6 to 3 times too large."}, "notes": ["The gradients are for atoms at rest. Vzz is the tensor's principal value of largest size. A coupling is the size of eQVzz/h, for the isotope's tabulated quadrupole moment Q (Stone, IAEA, INDC(NDS)-0833, 2021). A site's number counts its element's sites in the structure's order.", "The gradient at Ni1, Ni2, Ni3 and Ni4 is less sure than the known error says. In our repeats of gradients over 0.3 × 10²¹ V/m² that passed our other checks, our DFT code's and VASP's sizes differed by over a quarter at 17 of 48 sites of Ni and 12 of 44 of Ir, against 4% of all others.", "The gradients are those of the magnetic state, whose order, uneven filling of the orbitals or slight distortion can give a site a gradient or an asymmetry that the structure's symmetry forbids. Where it makes a site's atoms differ, the largest is given. An NQR line leaves out the hyperfine field of that order, which would split it.", "The remaining notes are on the crystal's structure and ground state.", "r²SCAN puts the magnetic metals Cr, Fe and Co too low in energy beside many of their compounds, so one that has been made can seem unstable, most of all where that element is among its competing phases.", "r²SCAN can give a metal moments that are too large, or that the real one lacks, and can choose the wrong order."], "caution": "Some of these results are doubtful; see the notes after them.", "structure": {"cell": {"a": 3.531, "c": 10.567}, "sites": [["V", "1a", 0, 0, 0], ["Cr", "2g", 0, 0, 0.3357], ["Ni", "1c", 0.5, 0.5, 0], ["Ni", "2e", 0, 0.5, 0.5], ["Ni", "2h", 0.5, 0.5, 0.3306], ["Ni", "4i", 0, 0.5, 0.1618]], "relaxed_in": "r²SCAN", "starting_structure": "a calculated one from the Alexandria database"}, "values": {"sites": {"V": {"Vzz_1e21_V_per_m2": -0.18, "asymmetry": 0.0, "Vzz_axis": "along c", "isotope": "51V", "quadrupole_coupling_size_MHz": 0.222, "highest_NQR_line_MHz": 0.048}, "Cr": {"Vzz_1e21_V_per_m2": -0.21, "asymmetry": 0.0, "isotope": "53Cr", "quadrupole_coupling_size_MHz": 0.765, "highest_NQR_line_MHz": 0.382}, "Ni1": {"Vzz_1e21_V_per_m2": -3.68, "asymmetry": 0.0, "isotope": "61Ni", "quadrupole_coupling_size_MHz": 14.4, "highest_NQR_line_MHz": 7.22}, "Ni2": {"Vzz_1e21_V_per_m2": -3.14, "asymmetry": 0.04, "isotope": "61Ni", "quadrupole_coupling_size_MHz": 12.3, "highest_NQR_line_MHz": 6.15}, "Ni3": {"Vzz_1e21_V_per_m2": -2.32, "asymmetry": 0.0, "isotope": "61Ni", "quadrupole_coupling_size_MHz": 9.09, "highest_NQR_line_MHz": 4.54}, "Ni4": {"Vzz_1e21_V_per_m2": -2.45, "asymmetry": 0.02, "isotope": "61Ni", "quadrupole_coupling_size_MHz": 9.62, "highest_NQR_line_MHz": 4.81}}}, "ground_state": {"method": "r²SCAN", "program": "our DFT code", "energy_above_hull_meV_per_atom": 17, "magnetic_order": "ferromagnetic"}, "notes_on_the_results": {"notes": ["At V, a coarser mesh of k-points changes the gradient by 7%.", "By Löwdin's projections, V's d orbitals hold 3.96 electrons, and dxy + dx²−y² − (dxz + dyz)/2 − dz² is −0.02, with z along the axis of Vzz. These counts move charge from anions to cations, so they compare only between sites with like neighbours, and to about 0.03 electron. A positive imbalance makes Vzz more positive, but uneven p orbitals, which aren't counted, often outweigh it.", "At Cr, Ni1, Ni2, Ni3 and Ni4, a coarser mesh of k-points may change the gradient by up to a quarter, or by 0.04 × 10²¹ V/m² where it is small."]}, "run_times": {"this_property": ["Our DFT code, r²SCAN single point with electric field gradients, 2 runs (12 atoms, spin-polarised): 39 s (726 k-points) and 63 s (1,352 k-points) on 16 vCPUs (AMD EPYC).", "Our DFT code, r²SCAN single point (12 atoms, 784 k-points, spin-polarised): 39 s on 16 vCPUs (AMD EPYC).", "Together these used 38 vCPU-minutes."]}}